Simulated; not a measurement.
{"fragment": "F2", "formula": "F2", "face": "IrSi(011)", "about": "Part of a network of reactions for the thermal atomic layer deposition of IrSi on itself. The slab was cut from the crystal at rev-vdW-DF2's lattice (a = 5.556, b = 3.295, c = 6.265 Å), and is 7.4 Å thick, with its lowest 50% of atoms held and Si outermost. In rev-vdW-DF2 it had the lowest surface energy, by only 1 to 3%, of 38 endings of 9 low-index faces that aren't polar, each in its smallest cell, at chemical potentials midway between those of the film's equilibria with its two neighbouring solids. In rev-vdW-DF2's tests of this slab with Cl, CO and an adatom, a finer k-mesh than the energies' moved an energy of adsorption by up to 0.03 eV (1.6%), and more held layers by 0.07 eV (4.1%), where the percentages are of those energies' mean size.", "method": "Plane-wave PAW DFT. rev-vdW-DF2 made the structures and vibrations, from starts that learned potentials proposed, and r²SCAN+rVV10, optB88-vdW and RPBE are single points on those structures. optB88-vdW is close kin to rev-vdW-DF2, so their agreement shows little, and RPBE has no dispersion, so it binds large fragments too weakly. A star marks what is adsorbed. Each fragment is alone in its cell on a clean face, where a film that grows is crowded and rough. Energies are electronic, with no zero-point energy unless they say so. The slab is Ir48Si48, with its lowest 48 atoms held, in a cell of 1.57 nm² by 25 Å, with a dipole correction. Its k-mesh is 2×2 shifted for structures and 2×2 shifted for energies, which are extrapolated from a Gaussian smearing of 0.2 eV. Each energy had a search for lower electronic states. rev-vdW-DF2's also tested for a magnet, and the other methods have spin only where it found one. Free molecules and solids were relaxed in rev-vdW-DF2 too, in cells and meshes of their own, and each method has one cutoff for them and the slab. Atoms count as bonded within 1.22 times the sum of their covalent radii plus 0.1 Å, and hollows of different stacking aren't told apart. Wavenumbers are with the slab held still, so by the reduced mass the stretch of a bond to one of its atoms is too low, by up to about half where that atom is much the lighter.", "search": "The learned potential PET-MAD relaxed 40 starts, which were made by docking it at random sites. Another learned potential relaxed 48 more starts. DFT relaxed 3 of the proposed structures.", "known_errors": ["Against 9 binding energies of H, O and small molecules on Ru, Rh and Ir, derived from measurements, the mean absolute error was 0.33 eV (29% of the mean size) in rev-vdW-DF2, 0.49 (43%) in r²SCAN+rVV10, 0.33 (29%) in optB88-vdW and 0.29 (25%) in RPBE. In rev-vdW-DF2, all of them were too strong. RPBE's error is mostly that of NH₃ and two alkanes, which it binds too weakly or not at all. In rev-vdW-DF2, 7 differences between them of over 0.2 eV (0.61 on average) were 25% off, and 100% had the right sign. So rev-vdW-DF2 missed our pass mark (0.2 eV and 25%, with differences under 50% off and 85% right in sign). Trends between faces are barely tested. No measured case had a halogen, a precursor or a large ligand, or was on Mo or a compound.", "A random 75 early fragments were searched again, about three times as hard and from another seed. In rev-vdW-DF2 that found a state over 0.1 eV lower (3% of a mean formation energy) in 6 of them, by at most 0.8 eV. The larger ones among them had had about 50 to 65 starts on PET-MAD, where later ones have 112."], "first_starts_that_became_something_else_on_PET-MAD": {"2 F*": 40}, "outcome": "No minimum was found in which it stays whole. In rev-vdW-DF2 the lowest of its starts relaxed to 2 F*.", "run_times": ["a search for a fragment's poses with the learned potential PET-MAD (98 atoms): 152 s on 16 vCPUs (Intel Xeon).", "relaxations with a learned potential, and not DFT (98 atoms): 10 s on one shared H100.", "rev-vdW-DF2 relaxation of a slab, 4 runs (96 to 98 atoms): 55 to 935 s each on 16 vCPUs (AMD EPYC, Intel Xeon).", "rev-vdW-DF2 single point on a slab, with a search for lower electronic states, 2 runs (96 atoms): 29 to 266 s each on 16 vCPUs (AMD EPYC).", "r²SCAN+rVV10 single point on a slab, with a search for lower electronic states (96 atoms): 116 s on 16 vCPUs (AMD EPYC).", "optB88-vdW single point on a slab, with a search for lower electronic states (96 atoms): 31 s on 16 vCPUs (AMD EPYC).", "RPBE single point on a slab, with a search for lower electronic states (96 atoms): 21 s on 16 vCPUs (AMD EPYC)."]}